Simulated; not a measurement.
{"material": "Nb₃Os on InGaAs₂(110)", "family": "metallic compounds on III–V and II–VI semiconductors", "design": {"semiconductor": "InGaAs2", "face": "(110)", "contact": "Nb3Os"}, "name": "Nb₃Os on InGaAs₂(110)", "semiconductor": "InGaAs2", "semiconductor_face": "(110)", "contact": "Nb3Os", "contact_structure": "relaxed from COD 1523064", "contact_space_group": "Pm-3n", "spin": "none, so any magnetic order is left out", "terminating_element": null, "segregated_element": null, "method": "Periodic cells of alternating semiconductor and contact, each with two interfaces and its own orientation of the contact, which takes the strain. The learned potential PET-MAD chose each cell's endings and arrangement. Our DFT code then relaxed all but the semiconductor's middle in r²SCAN (with that build's own PAW datasets, at 540 eV). That build's own runs of the bulk crystals set its energies and levels against tables of the crystals' lattices, energies of formation and HSE06 band edges. Those tables and the comparison with measurements were made beforehand, with older builds of our DFT code. A barrier joins r²SCAN's Fermi level to the bulk's HSE06 band edges through the electrostatic potential in that middle, with spin–orbit coupling in the valence edge. It and the interface energy are means of the cell's two interfaces. The interface energy is against the bulk semiconductor and the strained contact, whose strain energy is the learned potential's, at the chemical potentials given, which are in the middle of any range that is left free, and against the pure element for any added atoms. That with no reservoir has each cell at the potentials that favour it least, of those that the two crystals allow with the difference between the two mixed elements held as given. A relaxation has settled once its forces are under 0.12 eV/Å and the next step promises under 0.03 eV, or once they are under 0.35 eV/Å and two steps have gained under 0.03 eV.", "check_against_measurements": {"summary": "This method failed its comparison with measurements on such contacts. Against 47 published barriers of cleanly laid contacts on III–V crystals, nearly all pure metals and two on an antimony-covered face, it was 0.30 eV off (root mean square), and 0.19 eV too low on average. The difference between two contacts on one crystal was 0.22 eV off, which is worse than the 0.17 eV of predicting none, though the difference between two semiconductors under one metal did beat that. These compounds, the ordered alloys and interface energies are unchecked. So these values are this method's, and aren't known to be a real contact's.", "properties": {}}, "notes": ["with one cell, the barrier is that of the arrangement found, and another search could give a different one", "arsenic's chemical potential is against its layers as r²SCAN relaxed them, which lie much further apart than in grey arsenic", "every interface is clean and at 0 K; the search lets the outer 3 to 4 Å of each crystal mix, which for a reactive metal can take up most or all of the contact, as that may be only 11 Å thick", "the search is short and can miss the lowest arrangement, and the barriers have no image lowering or band bending", "the k-mesh is shifted to leave out the zone's centre, so states at a band's very edge aren't sampled; a negative barrier means that the Fermi level lies in the band, and its size is rough", "VASP supplied the band edges' small steps from the k-mesh to the true extrema, and the spin–orbit shift", "the two mixed elements' chemical potentials differ as the energies of formation of InAs and GaAs do, or as nearly as the contact allows", "InGaAs₂ is an ordered crystal, which stands for the alloy with equal parts"], "caution": "Some of these results are doubtful; see the notes after them.", "electron_barrier_eV": -0.0, "hole_barrier_eV": 0.52, "hse06_band_gap_eV": 0.52, "interface_energy_J_per_m2": 0.65, "interface_energy_with_no_reservoir_J_per_m2": 1.0, "values_are": "means over the cells", "cells_without_a_result": 0, "barrier_standard_error_eV": 0.14, "barrier_standard_error_is": "from the 0.14 eV by which such a contact's cells usually scatter", "chemical_potentials_against_the_elements_eV": {"In": -0.36, "Ga": -0.49, "As": -0.36, "Nb": -0.2, "Os": -0.61}, "cells": [{"contact_face": "(110)", "contact_strains_percent": [-0.4, -1.1], "area_angstrom2": 73.8, "formula": "As37Ga17In16Nb48Os13", "electron_barrier_eV": -0.0, "hole_barrier_eV": 0.52, "interface_energy_J_per_m2": 0.65, "k_mesh": [4, 4, 1], "largest_force_eV_per_angstrom": 0.095, "relaxation_settled": true, "thickest_mixed_layer_angstrom": 0.2, "contact_atoms": 61, "contact_atoms_over_3.6_angstrom_from_the_semiconductors": 37, "structure_from_the_learned_potential": {"lattice_angstrom": [[4.154, 5.92, 0.0], [-8.308, 5.92, 0.0], [1.739, 1.029, 37.511]], "species": ["Os", "Os", "Os", "Os", "Nb", "Nb", "Nb", "Nb", "Nb", "Nb", "Nb", "Nb", "Nb", "Nb", "Nb", "Nb", "As", "Ga", "As", "Ga", "As", "As", "As", "As", "As", "In", "In", "In", "Ga", "Ga", "Ga", "As", "As", "As", "As", "In", "As", "In", "As", "In", "Ga", "As", "Ga", "As", "Ga", "As", "As", "In", "As", "In", "As", "In", "Ga", "As", "Ga", "As", "Ga", "As", "As", "In", "As", "In", "As", "In", "Ga", "As", "Ga", "As", "Ga", "As", "As", "As", "As", "In", "In", "In", "Ga", "Ga", "Ga", "As", "As", "In", "As", "Os", "As", "As", "As", "Nb", "Nb", "Nb", "Nb", "Nb", "Nb", "Nb", "Nb", "Nb", "Nb", "Nb", "Nb", "Os", "Os", "Os", "Os", "Nb", "Nb", "Nb", "Nb", "Nb", "Nb", "Nb", "Nb", "Nb", "Nb", "Nb", "Nb", "Os", "Os", "Os", "Os", "Nb", "Nb", "Nb", "Nb", "Nb", "Nb", "Nb", "Nb", "Nb", "Nb", "Nb", "Nb"], "cartesian_positions_angstrom": [[0.376, 1.446, -15.288], [-3.774, 8.853, -15.28], [0.376, 5.892, -15.244], [-3.765, 4.4, -15.243], [-5.294, 6.671, -14.453], [-1.139, 3.732, -14.37], [-2.233, 6.567, -14.343], [1.887, 3.636, -14.44], [-1.717, 0.707, -13.502], [-5.848, 3.666, -13.509], [-7.924, 5.155, -13.487], [-3.796, 2.178, -13.432], [0.931, 2.039, -12.42], [-4.274, 8.092, -12.538], [-3.33, 5.138, -12.302], [-0.157, 5.302, -12.177], [-5.784, 5.884, -11.993], [-1.612, 3.059, -11.918], [-1.818, 7.374, -11.767], [2.414, 4.275, -11.98], [-0.375, 0.375, -10.871], [1.373, 7.028, -10.879], [-4.1, 4.705, -9.51], [-0.072, 4.565, -9.389], [-4.231, 10.393, -9.145], [-1.992, 8.978, -9.436], [-6.395, 8.751, -9.594], [-2.173, 3.1, -8.945], [-4.086, 11.872, -7.172], [-4.151, 5.926, -7.323], [-0.041, 5.89, -7.288], [-2.076, 7.325, -7.353], [-6.205, 7.328, -7.358], [2.075, 7.176, -7.162], [-4.154, 4.557, -5.193], [-2.077, 8.88, -5.193], [-4.154, 10.478, -5.193], [-6.231, 8.88, -5.193], [0.0, 4.557, -5.193], [-2.077, 2.96, -5.193], [-4.154, 5.92, -3.116], [-2.077, 7.283, -3.116], [-8.308, 5.92, -3.116], [-6.231, 7.283, -3.116], [0.0, 5.92, -3.116], [2.077, 7.283, -3.116], [-4.154, 4.557, -1.038], [-2.077, 8.88, -1.038], [-4.154, 10.478, -1.038], [-6.231, 8.88, -1.038], [0.0, 4.557, -1.038], [-2.077, 2.96, -1.038], [-4.154, 5.92, 1.038], [-2.077, 7.283, 1.038], [-8.308, 5.92, 1.038], [-6.231, 7.283, 1.038], [-0.0, 5.92, 1.038], [2.077, 7.283, 1.038], [-4.154, 4.557, 3.116], [-2.077, 8.88, 3.116], [-4.154, 10.478, 3.116], [-6.231, 8.88, 3.116], [0.0, 4.557, 3.116], [-2.077, 2.96, 3.116], [-4.154, 5.92, 5.193], [-2.077, 7.283, 5.193], [-8.308, 5.92, 5.193], [-6.231, 7.283, 5.193], [-0.0, 5.92, 5.193], [2.077, 7.283, 5.193], [-4.088, 10.485, 7.17], [-4.162, 4.481, 7.236], [-0.02, 4.478, 7.25], [-6.166, 8.912, 7.253], [-2.088, 8.804, 7.309], [-2.108, 2.878, 7.345], [-3.94, 12.027, 9.064], [0.377, 5.578, 9.393], [-4.78, 5.195, 9.487], [2.23, 7.22, 9.444], [-6.032, 7.487, 9.487], [-2.773, 8.903, 10.075], [-1.76, 6.338, 10.47], [-4.182, 6.841, 11.309], [0.077, 3.863, 11.459], [-4.133, 11.388, 11.559], [0.125, 8.509, 11.643], [-1.585, 1.714, 12.079], [-6.635, 7.726, 12.078], [-5.678, 4.633, 12.152], [-2.494, 4.675, 12.178], [-2.057, 7.651, 13.033], [0.026, 6.166, 13.098], [-4.103, 9.132, 13.078], [2.115, 4.692, 13.148], [-4.635, 6.152, 13.999], [-0.5, 3.181, 14.054], [-7.708, 6.22, 14.048], [-3.587, 3.251, 14.136], [-2.034, 5.441, 14.915], [2.112, 6.909, 14.918], [-6.179, 8.402, 14.908], [-2.042, 9.877, 14.929], [-4.627, 10.614, 15.818], [-0.504, 7.624, 15.833], [-3.586, 7.669, 15.782], [0.555, 4.704, 15.824], [-4.107, 4.709, 16.751], [0.04, 1.73, 16.746], [-6.182, 6.188, 16.739], [-2.036, 3.205, 16.771], [-5.673, 9.137, 17.662], [-1.523, 6.175, 17.676], [-2.548, 9.143, 17.663], [1.6, 6.177, 17.676], [-4.108, 6.92, 18.572], [0.042, 3.958, 18.585], [-4.112, 11.355, 18.57], [0.042, 8.394, 18.584], [-6.706, 7.662, 19.48], [-2.548, 4.697, 19.497], [-5.672, 4.691, 19.481], [-1.518, 1.738, 19.495], [-2.021, 7.661, 20.41], [2.11, 4.692, 20.41], [-4.109, 9.142, 20.396], [0.044, 6.173, 20.441], [-7.736, 6.193, 21.317], [-3.589, 3.217, 21.35], [-4.636, 6.167, 21.319], [-0.49, 3.207, 21.348]]}, "structure_relaxed_in_r2scan": {"lattice_angstrom": [[4.154, 5.92, 0.0], [-8.308, 5.92, 0.0], [1.78, 1.004, 37.549]], "species": ["Os", "Os", "Os", "Os", "Nb", "Nb", "Nb", "Nb", "Nb", "Nb", "Nb", "Nb", "Nb", "Nb", "Nb", "Nb", "As", "Ga", "As", "Ga", "As", "As", "As", "As", "As", "In", "In", "In", "Ga", "Ga", "Ga", "As", "As", "As", "As", "In", "As", "In", "As", "In", "Ga", "As", "Ga", "As", "Ga", "As", "As", "In", "As", "In", "As", "In", "Ga", "As", "Ga", "As", "Ga", "As", "As", "In", "As", "In", "As", "In", "Ga", "As", "Ga", "As", "Ga", "As", "As", "As", "As", "In", "In", "In", "Ga", "Ga", "Ga", "As", "As", "In", "As", "Os", "As", "As", "As", "Nb", "Nb", "Nb", "Nb", "Nb", "Nb", "Nb", "Nb", "Nb", "Nb", "Nb", "Nb", "Os", "Os", "Os", "Os", "Nb", "Nb", "Nb", "Nb", "Nb", "Nb", "Nb", "Nb", "Nb", "Nb", "Nb", "Nb", "Os", "Os", "Os", "Os", "Nb", "Nb", "Nb", "Nb", "Nb", "Nb", "Nb", "Nb", "Nb", "Nb", "Nb", "Nb"], "cartesian_positions_angstrom": [[0.351, 1.477, -15.29], [-3.805, 8.881, -15.29], [0.319, 5.912, -15.253], [-3.807, 4.425, -15.246], [-5.343, 6.687, -14.46], [-1.163, 3.759, -14.371], [-2.272, 6.595, -14.333], [1.843, 3.659, -14.429], [-1.763, 0.759, -13.542], [-5.891, 3.716, -13.504], [-7.974, 5.211, -13.479], [-3.83, 2.228, -13.483], [0.88, 2.092, -12.411], [-4.326, 8.169, -12.613], [-3.363, 5.156, -12.325], [-0.214, 5.326, -12.235], [-5.796, 5.964, -11.947], [-1.698, 3.091, -11.896], [-1.888, 7.423, -11.75], [2.349, 4.312, -11.972], [-0.388, 0.339, -10.902], [1.348, 7.006, -10.883], [-4.048, 4.703, -9.511], [-0.048, 4.558, -9.411], [-4.186, 10.392, -9.155], [-1.924, 8.972, -9.423], [-6.35, 8.752, -9.541], [-2.135, 3.073, -8.943], [-4.073, 11.85, -7.19], [-4.129, 5.912, -7.328], [-0.024, 5.871, -7.309], [-2.062, 7.319, -7.337], [-6.188, 7.301, -7.331], [2.097, 7.168, -7.154], [-4.154, 4.557, -5.193], [-2.077, 8.88, -5.193], [-4.154, 10.478, -5.193], [-6.231, 8.88, -5.193], [0.0, 4.557, -5.193], [-2.077, 2.96, -5.193], [-4.154, 5.92, -3.116], [-2.077, 7.283, -3.116], [-8.308, 5.92, -3.116], [-6.231, 7.283, -3.116], [0.0, 5.92, -3.116], [2.077, 7.283, -3.116], [-4.154, 4.557, -1.038], [-2.077, 8.88, -1.038], [-4.154, 10.478, -1.038], [-6.231, 8.88, -1.038], [0.0, 4.557, -1.038], [-2.077, 2.96, -1.038], [-4.154, 5.92, 1.038], [-2.077, 7.283, 1.038], [-8.308, 5.92, 1.038], [-6.231, 7.283, 1.038], [0.0, 5.92, 1.038], [2.077, 7.283, 1.038], [-4.154, 4.557, 3.116], [-2.077, 8.88, 3.116], [-4.154, 10.478, 3.116], [-6.231, 8.88, 3.116], [0.0, 4.557, 3.116], [-2.077, 2.96, 3.116], [-4.154, 5.92, 5.193], [-2.077, 7.283, 5.193], [-8.308, 5.92, 5.193], [-6.231, 7.283, 5.193], [0.0, 5.92, 5.193], [2.077, 7.283, 5.193], [-4.056, 10.46, 7.14], [-4.171, 4.52, 7.267], [-0.029, 4.458, 7.205], [-6.152, 8.921, 7.249], [-2.054, 8.753, 7.343], [-2.14, 2.876, 7.349], [-3.913, 12.024, 9.043], [0.372, 5.542, 9.359], [-4.845, 5.224, 9.523], [2.233, 7.187, 9.427], [-6.029, 7.516, 9.478], [-2.774, 8.901, 10.076], [-1.754, 6.356, 10.509], [-4.192, 6.869, 11.395], [0.072, 3.862, 11.429], [-4.116, 11.404, 11.564], [0.123, 8.505, 11.594], [-1.6, 1.687, 12.088], [-6.628, 7.74, 12.104], [-5.657, 4.628, 12.146], [-2.513, 4.689, 12.199], [-2.061, 7.674, 13.074], [0.025, 6.183, 13.121], [-4.099, 9.116, 13.121], [2.124, 4.691, 13.176], [-4.633, 6.139, 13.987], [-0.49, 3.163, 14.046], [-7.695, 6.227, 14.063], [-3.568, 3.232, 14.12], [-2.009, 5.432, 14.922], [2.131, 6.893, 14.922], [-6.178, 8.409, 14.917], [-2.028, 9.874, 14.932], [-4.605, 10.623, 15.846], [-0.477, 7.636, 15.862], [-3.595, 7.644, 15.809], [0.551, 4.686, 15.837], [-4.093, 4.704, 16.779], [0.05, 1.731, 16.774], [-6.171, 6.186, 16.77], [-2.022, 3.209, 16.788], [-5.664, 9.143, 17.684], [-1.502, 6.181, 17.699], [-2.548, 9.132, 17.674], [1.611, 6.176, 17.685], [-4.102, 6.917, 18.593], [0.052, 3.965, 18.605], [-4.11, 11.356, 18.6], [0.052, 8.389, 18.609], [-6.704, 7.649, 19.506], [-2.547, 4.684, 19.52], [-5.666, 4.689, 19.502], [-1.506, 1.745, 19.521], [-2.019, 7.65, 20.415], [2.119, 4.693, 20.424], [-4.102, 9.138, 20.402], [0.044, 6.179, 20.454], [-7.748, 6.169, 21.336], [-3.606, 3.203, 21.375], [-4.622, 6.178, 21.337], [-0.465, 3.224, 21.362]]}}], "notes_on_the_results": {"notes": ["in cell 1 the two interfaces together are rich in the semiconductor's anions, as the search could choose among a face's endings and add atoms; a real contact with fewer to draw on could have another barrier", "at electron barriers under 0.17 eV the Fermi level is inside r²SCAN's own conduction band, whose electrons may hold the barrier up", "the search could add or remove atoms at the chemical potentials given, as if from a reservoir, and the interface energy includes what that gained; had the two crystals been their only source, with pure elements left over or the alloy's proportions shifted, the same cells would give 1.00 J/m², or less if those elements reacted in turn", "the calculated gap is 0.2 to 0.4 eV narrower than the measured one"]}, "run_times": ["structure search with the learned potential PET-MAD (131 atoms): 418 s on 16 vCPUs (Intel Xeon).", "r²SCAN relaxation of a contact's cell in our DFT code (131 atoms): 209 s on 16 vCPUs (Intel Xeon).", "r²SCAN single point of a contact's cell in our DFT code (131 atoms): 132 s on 32 vCPUs (Intel Xeon).", "r²SCAN single point of the bulk semiconductor in our DFT code (4 atoms): 3 s on 16 vCPUs (AMD EPYC).", "r²SCAN single points of the bulk references in our DFT code, 6 runs (1 to 8 atoms): 3 to 11 s each on 8 vCPUs (AMD EPYC, Intel Xeon).", "r²SCAN single points of the bulk references in our DFT code (2 atoms): 6 s on 16 vCPUs (Intel Xeon)."]}